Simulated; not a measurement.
{"series": "Interstitial Hf at the dislocations of Si", "what_changes": "the dislocation", "about": "These values are gathered from the members' own records, and the series may have further members that aren't given here. A pair of members is compared in the methods that have both. The methods disagree on it if two put it in opposite orders, each by more than any stated margin, and it's otherwise too close to tell if one is within that margin. Signs are counted likewise. A percentage is null where the mean size is within the margin. Agreement between methods doesn't show that they're right.", "quantities": [{"quantity": "the binding energy at the best place found, with the Fermi level at mid-gap unless a note says otherwise, in eV (positive for attraction)", "methods_and_checks": ["Plane-wave PAW DFT, on periodic arrays of dislocations 1 to 4 nm apart. r²SCAN relaxed the structures, and the other methods are single points. This kind of calculation missed its small check against measurements. In Si, r²SCAN binds neutral O 44% and neutral B 90% more strongly than measured, and neutral Au 53% more weakly, though measurements average over sites. A weaker check of sites, mostly against images of nitride alloys, passed with 9 of 10: in eight cases in GaN, AlN and diamond (four from one experiment) r²SCAN puts the solute on the observed side of the core, as its size alone would, and in GaN it picks the dislocation that gathers more Al, but not the one that gathers more Mg. Binding energies in other hosts, and the charge levels, are unchecked."], "members": [{"member": "30° Shockley partial", "note": "Its charge is +1 at the core and +1 in the perfect crystal.", "r²SCAN": 0.61, "HSE06": 0.59, "dielectric-dependent r²SCAN hybrid": 0.59}, {"member": "90° Shockley partial (double period)", "note": "Its charge is +1 at the core and +1 in the perfect crystal. Its record lists doubts.", "r²SCAN": 0.94, "HSE06": 0.98, "dielectric-dependent r²SCAN hybrid": 0.93}, {"member": "90° Shockley partial (single period)", "note": "Its charge is +1 at the core and +1 in the perfect crystal. Its record lists doubts.", "r²SCAN": 1.22, "HSE06": 1.29, "dielectric-dependent r²SCAN hybrid": 1.21}, {"member": "Frank partial of interstitial type", "note": "Its charge is 0 at the core and +1 in the perfect crystal.", "r²SCAN": 1.81, "HSE06": 1.85, "dielectric-dependent r²SCAN hybrid": 1.84}, {"member": "Frank partial of vacancy type", "note": "Its charge is 0 at the core and +1 in the perfect crystal.", "r²SCAN": 1.86, "HSE06": 1.92, "dielectric-dependent r²SCAN hybrid": 1.88}, {"member": "perfect 60° dislocation (glide set)", "note": "Its charge is +1 at the core and +1 in the perfect crystal. In r²SCAN the clean cell would itself take up charge at that Fermi level, so the neutral line isn't the true reference there.", "r²SCAN": 1.39, "HSE06": 1.38, "dielectric-dependent r²SCAN hybrid": 1.4}, {"member": "Lomer edge dislocation", "note": "Its charge is 0 at the core and +1 in the perfect crystal. Its record lists doubts.", "r²SCAN": 1.65, "HSE06": 1.64, "dielectric-dependent r²SCAN hybrid": 1.67}, {"member": "perfect screw dislocation (glide set)", "note": "Its charge is 0 at the core and +1 in the perfect crystal.", "r²SCAN": 1.72, "HSE06": 1.7, "dielectric-dependent r²SCAN hybrid": 1.71}], "agreement": {"margin": 0.03, "all methods": {"on_each_member's_sign": {"agree": 8, "disagree": 0}, "on_each_pair's_order": {"agree": 28, "disagree": 0}}, "HSE06 against r²SCAN": {"on_each_member's_sign": {"agree": 8, "disagree": 0}, "on_each_pair's_order": {"agree": 28, "disagree": 0}, "mean_difference": 0.0187, "mean_absolute_difference_as_percent_of_the_mean_size": 2.4, "mean_absolute_difference_in_changes_between_members_as_percent_of_their_mean_size": 8.3}, "dielectric-dependent r²SCAN hybrid against r²SCAN": {"on_each_member's_sign": {"agree": 8, "disagree": 0}, "on_each_pair's_order": {"agree": 28, "disagree": 0}, "mean_difference": 0.00375, "mean_absolute_difference_as_percent_of_the_mean_size": 1.2, "mean_absolute_difference_in_changes_between_members_as_percent_of_their_mean_size": 4.1}}}]}